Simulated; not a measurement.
{"formula": "K3Pr(PO4)2", "space_group": "P2_1/m", "property": "Bader charges", "method": {"name": "r²SCAN, with Bader's analysis of the density", "program": "our DFT code", "known_error": "In our tests on ten compounds of lanthanides with 4f in the core, our DFT code's charge on the lanthanide was 0.03 to 0.08 e higher than VASP's, and no other element's differed by more."}, "notes": ["A Bader charge is not an oxidation state: in a salt it's usually smaller, and in an alloy it also counts how the atoms share the space.", "Our own script averages the atoms' charges, and gives any maximum of the density on a bond between two like atoms of a non-metal or metalloid to those atoms.", "The remaining notes are on the crystal's structure and ground state.", "Pr is calculated as trivalent, with its 4f electrons held in the core, so their moment and levels are left out. Its PAW file is pslibrary's, regenerated with an added f projector that was set by agreement with VASP.", "Pr's filled 4f level can really lie above the anions' bands, and narrow the gap greatly.", "The gap in r²SCAN is usually too narrow, unless a real 4f level lies inside it."], "values": {"mean_charges_e": {"K": 0.87, "Pr": 2.34, "P": 3.85, "O": -1.58}, "mean_basin_volumes_Å3": {"K": 18.2, "Pr": 16.8, "P": 2.8, "O": 15.7}}, "structure": {"cell": {"a": 7.459, "b": 5.655, "c": 9.596, "beta": 90.76}, "sites": [["K", "2e", 0.0085, 0.25, 0.1897], ["K", "2e", 0.3003, 0.25, 0.9171], ["K", "2e", 0.8625, 0.25, 0.5951], ["Pr", "2e", 0.5073, 0.25, 0.2932], ["P", "2e", 0.3005, 0.25, 0.5749], ["P", "2e", 0.7374, 0.25, 0.9148], ["O", "2e", 0.216, 0.25, 0.4265], ["O", "2e", 0.5063, 0.25, 0.5576], ["O", "2e", 0.6805, 0.25, 0.0694], ["O", "2e", 0.9408, 0.25, 0.901], ["O", "4f", 0.2421, 0.0268, 0.6548], ["O", "4f", 0.3418, 0.5276, 0.1578]], "relaxed_in": "r²SCAN", "starting_structure": "a calculated one from the Materials Project"}, "ground_state": {"method": "r²SCAN", "program": "our DFT code", "energy_above_hull_meV_per_atom": 0, "magnetic_order_without_4f_moments": "none"}, "run_times": {"this_property": ["Our DFT code, r²SCAN single point with Bader charges (28 atoms, 90 k-points): 22 s on 16 vCPUs (AMD EPYC)."]}}